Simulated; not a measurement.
{"formula": "Ca4Ga3Si", "space_group": "Pmm2", "property": "optical response and colour of a metal", "method": {"name": "r²SCAN", "program": "dft", "known_error": "In our tests on 21 metals, its reflectance near 633 nm missed the measured one by 4 percentage points in the median, but by 19 to 28 in copper, TiN and AuAl₂, and in an earlier test by 38 in VN."}, "notes": ["The spectrum is that of independent particles, without local fields or spin–orbit coupling. The free electrons' damping isn't calculated, but taken as 0.1 eV. The transitions between bands are smeared by 0.1 eV, and their lifetimes, which would smooth peaks and dips, are left out.", "A reflectance is a flat surface's at normal incidence, and the colour is that of its mirror reflection in daylight. They and ε are means over polarisations. The film is free-standing and has that mean ε, and the sunlight is AM1.5G. The sphere is far smaller than the wavelength, and a value for a range is a mean over photon energy. The dip is the lowest clear local minimum from 390 to 750 nm, and its place is only rough.", "The lowest plasmon is taken as the first energy at which ε₁ rises through zero with an ε₂ under 2, or under 5 if that zero is sharp. The strongest peak of energy loss can lie far higher. Over 8 eV ε₁ often grazes zero, so the plasmon can be many eV wide, and another zero could have counted. Its energy hasn't been tested against measurement."], "values": {"unscreened_plasma_energy_of_free_electrons_eV": 3.01, "least_unscreened_plasma_energy_over_polarisations_eV": 1.9, "polarisation_of_plasmon_and_onset": "along b", "lowest_plasmon_eV": 12.42, "interband_onset_eV": null, "reflectance_percent": {"450 nm": 39, "550 nm": 51, "633 nm": 47, "650 nm": 44}, "permittivity_at_633_nm": {"ε1": 6.6, "ε2": 17}, "dip_in_reflectance": {"wavelength_nm": 440, "reflectance_percent": 39}, "interband_ε2": {"0.5 eV": 16, "0.75 eV": 11, "1 eV": 13, "1.25 eV": 15, "1.5 eV": 17, "2 eV": 18, "3 eV": 10, "5 eV": 6.4}, "colour_CIELAB": {"L*": 75, "a*": -2, "b*": 10, "C*": 11}, "sunlight_absorbed_by_an_opaque_piece_percent": 53, "daylight_through_a_10_nm_film_percent": 30, "width_of_hyperbolic_range_eV": 0.02, "absorption_of_a_small_sphere_in_water_um2_per_um3": {"400 to 700 nm": 19, "700 to 1350 nm": 8.1}, "mean_interband_ε2_from_800_to_2500_nm": 14}, "structure": {"cell": {"a": 4.182, "b": 4.443, "c": 11.055}, "sites": [["Ca", "1a", 0, 0, 0], ["Ca", "1b", 0, 0.5, 0.499], ["Ca", "1c", 0.5, 0, 0.279], ["Ca", "1d", 0.5, 0.5, 0.7849], ["Ga", "1a", 0, 0, 0.7055], ["Ga", "1b", 0, 0.5, 0.206], ["Ga", "1c", 0.5, 0, 0.5769], ["Si", "1d", 0.5, 0.5, 0.0727]], "relaxed_in": "r²SCAN", "starting_structure": "a calculated one from the Alexandria database"}, "ground_state": {"method": "r²SCAN", "program": "dft", "energy_above_hull_meV_per_atom": 9, "magnetic_order": "none"}, "notes_on_the_results": {"notes": ["The free electrons' plasma energy is 3.01 eV (3.0 along a, 3.8 along b and 1.9 along c). The plasmon is given for light polarised along b, where the crystal conducts best. That polarisation's ε₁ first rises through zero at 1.63 eV, but with an ε₂ of 5.3 that is too damped to count as a plasmon. The lowest zero that is sharp, or has little loss, is the plasmon at 12.42 eV.", "Up to 8 eV, the mean ε₂ of the transitions between bands has local peaks of 17 at 1.4 eV and 19 at 2.0 eV. For light polarised along b, the ε₂ of the transitions between bands is already over 1 at 0.3 eV, the lowest energy that is looked at, so no onset is given. A clear window, in which it stays under 1 just above the plasmon, is looked for only where the plasmon lies under 5 eV.", "At 633 nm, by axis, ε is −0.81 + 21i along a, 7.6 + 11i along b and 13 + 19i along c. Depending on the polarisation, it reflects 55% along a, 38% along b and 48% along c, a contrast of 18 points by the unrounded values.", "Between 0.5 and 5 eV, a small sphere of it in water absorbs with its most prominent peak at 1.60 eV, where its cross-section for each volume is 12 μm² per μm³ and ε is −0.78 + 5.7i for the polarisation that absorbs most. By 5 eV that cross-section has risen further, to 70. The sphere's plasmon needs ε₁ near −3.5 and a small ε₂.", "From 2.45 eV to 5.41 eV, ε₁ is negative for one polarisation and positive for another, and that is the widest of several such stretches. But to count as hyperbolic it has to be larger in size than ε₂ in both, and no such range is 0.05 eV wide. Within that stretch it comes nearest at 3.76 eV, where ε is −3.1 + 6.8i along a, 2.7 + 6.3i along b and −0.67 + 6.3i along c."]}, "run_times": {"this_property": ["r²SCAN single point with independent-particle optics (8 atoms, 288 k-points, 77 empty bands): 29 min on 4 vCPUs (AMD EPYC)."]}}